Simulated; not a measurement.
{"formula": "SrAs3", "space_group": "C2/m", "property": "pair of antisites", "of": {"defect": "As and Sr on each other's sites", "ends_as": "another defect, in which an exchanged atom lies far from the site that it was given", "charge": 0}, "method": {"name": "r²SCAN+rVV10 supercell, relaxed in a fixed cell", "program": "dft", "known_error": "It wasn't checked against measurement; in our tests larger cells changed it by up to 0.52 eV, and may change it by more where the two atoms aren't neighbours or leave their sites."}, "notes": ["Two nearby atoms of unlike elements, from among As and Sr, were exchanged in a supercell of 48 atoms that repeats every 9.6 Å, and all atoms were relaxed in the fixed cell.", "An element's sites are numbered in the order in which the structure lists them."], "caution": "Some of these results are doubtful; see the notes after them.", "structure": {"cell": {"a": 9.61, "b": 7.674, "c": 5.88, "beta": 112.77}, "sites": [["Sr", "4i", 0.1634, 0, 0.3344], ["As", "4i", 0.4962, 0, 0.7873], ["As", "8j", 0.1387, 0.2324, 0.8059]], "relaxed_in": "r²SCAN+rVV10", "starting_structure": "a calculated one from the Materials Project"}, "values": {"energy_to_exchange_two_nearby_atoms_eV": 2.18}, "ground_state": {"method": "r²SCAN+rVV10", "program": "dft", "energy_above_hull_meV_per_atom": 0, "magnetic_order": "none"}, "notes_on_the_results": {"notes": ["The cheapest pair that stays exchanged is As1–Sr (3.28 Å), whose exchange takes 2.18 eV.", "The exchanged Sr ends 1.3 Å and the exchanged As ends 1.3 Å from the site that it was given, so the energy is that of what the swap turns into, and not of a plain pair of antisites. The distances that shorten by 0.4 Å or more, to under 3.6 Å, are 1 As–Sr from 3.97 to 3.06 Å, 2 As–As from 3.23 to 2.46 Å and 4 As–Sr from 3.86 to 3.26 Å. In all, 1 As and 1 Sr move by 1.3 Å.", "The defect shifts the Fermi level of so small a cell, so the energy can lie 0.5 eV above a lone defect's.", "A learned potential (PET-OMat) gave DFT its first guesses, and found no other low minimum by pushing the atoms around this pair, leaving aside any in which it goes back. Also relaxed: As1–Sr (3.61 Å), 0.68 eV higher; As2–Sr (3.38 Å), 0.86 eV higher; As2–Sr (3.12 Å), 1.01 eV higher; As2–Sr (3.51 Å), 1.61 eV higher. That comparison is only on the relaxation's coarser k-points. As2–Sr (3.23 Å) doesn't count, since on relaxing one of the two atoms goes back to its own site."]}, "run_times": {"this_property": ["The learned potential PET-OMat, relaxations of a supercell with an antisite pair (48 atoms, 6 defect positions): 29 s on 16 vCPUs (AMD EPYC).", "r²SCAN+rVV10 relaxation in a fixed cell, 7 runs (48 atoms, 20 k-points): from 37 s (5 steps) to 3.9 min (15 steps) on 16 vCPUs, summing to 15 min.", "r²SCAN+rVV10 single point, 2 runs (8 atoms): 9 s (120 k-points) and 34 s (864 k-points) on 4 vCPUs.", "r²SCAN+rVV10 single point (48 atoms, 144 k-points): 4.1 min on 16 vCPUs (Intel Xeon).", "Together these used 5.2 vCPU-hours.", "Its runs, timed or not, include those on the perfect crystal."]}}